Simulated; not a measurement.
{"formula": "CaS", "space_group": "Fm-3m", "property": "a first look at the phonon spectrum and its stability", "method": {"name": "harmonic phonons in a learned potential, starting from the crystal as relaxed in r²SCAN", "program": "the learned potential PET-OMAD", "settings": {"potential": "PET-OMAD"}, "run_in": "PET-OMAD", "by_quantity": ["standard entropy: PET-OMAD, harmonic, on a structure that the potential relaxed and DFT didn't, at 298 K", "heat capacity: PET-OMAD, harmonic, at constant volume, on a structure that the potential relaxed and DFT didn't, at 298 K", "highest phonon at Γ without LO–TO splitting: PET-OMAD, harmonic, on a structure that the potential relaxed and DFT didn't"], "in_general": "The potential, and not DFT, relaxes the crystal. Force constants come from moving each atom in a supercell. A potential has no electric fields or spins, so the LO–TO splitting is missing. In PET-MAD, 14 of 217 non-magnetic crystals known at room temperature have imaginary modes, and nine in ten of the stable ones' entropies lie within 8% of measured ones (CRC Handbook; Robie and Hemingway, 1995). The potential gives the forces, and no DFT is run. Our own scripts relax the crystal, and find the force constants and frequencies at the calculated wavevectors. phonopy interpolates, and the scripts sum over its modes."}, "notes": ["Dispersion: every mode's frequency in cm⁻¹ along three lines from Γ, in the reciprocal axes of the conventional cell, up to the wave that doubles the primitive cell. A point with * is interpolated."], "structure": {"cell": {"a": 5.696}, "sites": [["Ca", "4a", 0, 0, 0], ["S", "4b", 0.5, 0.5, 0.5]], "relaxed_in": "r²SCAN", "starting_structure": "a measured one from the Crystallography Open Database"}, "values": {"has_no_imaginary_phonon_by_a_learned_potential": true, "lowest_optical_phonon_at_Γ_(negative_if_imaginary)_by_a_learned_potential_in_cm⁻¹": 230, "highest_phonon_at_Γ_without_the_LO_shift_by_a_learned_potential_in_cm⁻¹": 230, "lowest_phonon_among_the_waves_that_double_the_cell_(negative_if_imaginary)_by_a_learned_potential_in_cm⁻¹": 118, "most_imaginary_phonon_(negative_or_0_if_there_is_none)_by_a_learned_potential_in_cm⁻¹": 0, "top_of_the_phonon_spectrum_by_a_learned_potential_in_cm⁻¹": 339, "mean_phonon_frequency_by_a_learned_potential_in_cm⁻¹": 197, "ratio_of_the_lowest_phonon_gap's_upper_edge_to_its_lower_(1_if_there_is_no_gap)_by_a_learned_potential": 1, "zero-point_energy_by_a_learned_potential_in_meV_per_atom": 36.6, "vibrational_entropy_at_298_K_by_a_learned_potential_in_J/(K·mol_of_atoms)": 28.4, "harmonic_heat_capacity_at_298_K_by_a_learned_potential_in_J/(K·mol_of_atoms)": 23.0}, "notes_on_the_results": {"notes": ["Harmonic phonons in the learned potential PET-OMAD, which learned PBEsol, from moving each atom in a supercell at least 19 Å across. The potential itself relaxed the crystal, to 22.33 Å³ per atom, and every value here is for that structure, which DFT didn't relax. The potential has no electric fields, so a polar insulator's LO–TO splitting is missing, and the top of its spectrum may be too low.", "Stability: no mode is imaginary at the wavevectors that were calculated, and the interpolation finds none between them, though it can miss a weak instability to a uniform strain.", "At Γ the optical modes are at 230 (×3) cm⁻¹. The whole spectrum's top is 339 cm⁻¹.", "On the zone's boundary, where a wave doubles the cell, the lowest mode at each point is 118 cm⁻¹ at X and 163 cm⁻¹ at L. The softest has 62% of its kinetic energy on Ca and 38% on S, and moves the atoms mostly across the wavevector. Ca moves furthest.", "The spectrum has no gap wider than 6 cm⁻¹.", "The mean frequency is 197 cm⁻¹. By element it is 183 for Ca and 210 for S. At 298 K the root-mean-square displacement along one axis is 0.090 Å for Ca and 0.088 Å for S.", "The zero-point energy is 36.6 meV per atom, and the vibrational free energy, with it, is −5 meV per atom at 298 K, −123 at 600 K and −338 at 1000 K. At 298 K the entropy is 28.4 and the heat capacity at constant volume 23.0 J/(K·mol of atoms), which is 92% of 3R. These leave out anharmonicity, thermal expansion and any part of the electrons or spins.", "Along (ζ, 0, 0), ζ = 0: 0 (×3), 230 (×3); ζ = 1/4*: 58 (×2), 98, 235 (×2), 296; ζ = 1/2: 88 (×2), 180, 233 (×2), 281; ζ = 3/4*: 110 (×2), 199, 233 (×2), 242; ζ = 1: 118 (×2), 174, 234 (×2), 248.", "Along (ζ, ζ, 0), ζ = 0: as above; ζ = 1/4: 70, 91, 128, 222, 232, 334; ζ = 1/2: 128, 159, 200, 216, 238, 270; ζ = 3/4: 142, 163, 178, 220, 245, 246; ζ = 1: 118 (×2), 174, 234 (×2), 248.", "Along (ζ, ζ, ζ), ζ = 0: as above; ζ = 1/8*: 57 (×2), 78, 230 (×2), 299; ζ = 1/4*: 104 (×2), 145, 224 (×2), 338; ζ = 3/8*: 142 (×2), 209 (×2), 219, 297; ζ = 1/2: 163 (×2), 197 (×2), 259, 270."]}, "run_times": {"this_calculation": ["The learned potential PET-OMAD, relaxation, and finite-displacement phonons in a supercell (256 atoms, 12 displacements): 16 s on 4 vCPUs (AMD EPYC).", "phonopy, phonon spectrum and thermal properties from given force constants (2 atoms): 2 s on 4 vCPUs (AMD EPYC).", "phonopy, phonon dispersion from given force constants (2 atoms): 2 s on 4 vCPUs (AMD EPYC).", "Together these used 80 vCPU-seconds."]}}